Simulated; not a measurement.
{"formula": "BaPtSb", "space_group": "P6_3/mmc", "property": "relaxed structure and formation energy", "method": {"name": "r²SCAN+rVV10", "program": "our DFT code"}, "notes": ["A learned potential took the relaxation's first steps, and DFT finished it. No distortion of lower symmetry was looked for, except any that an order of spins or orbitals brings, so the crystal may be unstable against one.", "The values with spin–orbit coupling rest on a further run, with no atom moved. All the others leave it out. In our tests on six compounds, our DFT code and VASP differed by 0.01 eV per atom on average in the coupling's effect on the formation energy.", "The hull is built from a list of measured and predicted phases of these elements, in the same method. Most of those were relaxed by a learned potential and then loosely by DFT, which in a few left the potential's cell as it was.", "In our tests the cohesive energies of 22 transition metals missed by 0.4 eV per atom on average, and a compound carries its elements' errors in proportion.", "The states at the Fermi level are averaged over about 0.1 eV.", "The formation energy is relative to bcc Ba, fcc Pt and rhombohedral Sb."], "values": {"formation_energy_eV_per_atom": -1.065, "energy_above_hull_meV_per_atom": 7, "cohesive_energy_eV_per_atom": 4.78, "band_gap_eV": 0.0, "states_at_fermi_level_per_eV_per_atom": 0.9, "unenhanced_sommerfeld_coefficient_mJ_per_K2_per_mol_of_atoms": 2.11, "density_g_per_cm3": 8.56, "volume_Å3_per_atom": 29.36, "magnetic_order": "none", "formation_energy_with_spin_orbit_eV_per_atom": -1.034, "band_gap_with_spin_orbit_eV": 0.0, "states_at_fermi_level_with_spin_orbit_per_eV_per_atom": 0.86, "dimensions_of_bonding": 3, "is_polar": false, "nearest_neighbours_Å": {"Pt–Sb": 2.63, "Ba–Sb": 3.6}, "neighbours": {"Ba": "6 Sb at 3.60 Å and 6 Pt at 3.60 Å", "Pt": "3 Sb at 2.63 Å and 6 Ba at 3.60 Å", "Sb": "3 Pt at 2.63 Å and 6 Ba at 3.60 Å"}, "lowest_mixture_of_other_formulas": [{"formula": "Ba3Pt2Sb3", "space_group": "Cmcm", "share_of_atoms": 0.667, "formation_energy_eV_per_atom": -1.087, "structure_is_from": "Alexandria"}, {"formula": "BaPt2Sb2", "space_group": "C2/m", "share_of_atoms": 0.208, "formation_energy_eV_per_atom": -0.894, "structure_is_from": "our own calculations"}, {"formula": "BaPt2", "space_group": "Fd-3m", "share_of_atoms": 0.125, "formation_energy_eV_per_atom": -0.863, "structure_is_from": "the Materials Project"}], "energy_above_that_mixture_meV_per_atom": -46}, "measured": ["Measured on BaSbPt (P-6m2): Sommerfeld coefficient 2.29 mJ/(K² mol of atoms) (by heat capacity, on single crystals).", "Measured on BaSbPt (P-6m2): band gap 0 eV (a metal, no gap)."], "structure": {"cell": {"a": 4.552, "c": 9.817}, "sites": [["Ba", "2a", 0, 0, 0], ["Pt", "2c", "1/3", "2/3", 0.25], ["Sb", "2d", "1/3", "2/3", 0.75]], "relaxed_in": "r²SCAN+rVV10", "before_relaxation": {"source": "a calculated one from the Alexandria database", "space_group": "P6_3/mmc", "cell": {"a": 4.597, "c": 10.001}, "sites": [["Ba", "2a", 0, 0, 0], ["Pt", "2c", "1/3", "2/3", 0.25], ["Sb", "2d", "1/3", "2/3", 0.75]]}}, "notes_on_the_results": {"notes": ["The crystal lies 7 meV per atom above another structure of this formula, one from the Materials Project in space group P-6m2. That structure has a formation energy of −1.071 eV per atom and 29.4 Å³ per atom, and is listed with 3 atoms in its primitive cell. On its own mesh of k-points, that structure's gap is zero in r²SCAN+rVV10. The Materials Project or the COD lists a sample in that space group.", "No lower state came from starting with parallel or opposed spins."], "on_the_method": {"known_error": "On compounds with a large volume per atom in our tests, it missed measured formation enthalpies by 0.06 eV per atom and volumes by 1.7% on average. Its competing phases and elements may have used any of our builds. Put on one zero, their energies agreed within 0.13 meV per atom in nine of ten, but about one magnetic run in fifty ended in another state."}}, "run_times": {"relaxation_and_ground_state": ["The learned potential PET-MAD, first guess at the structure, which DFT may not use (6 atoms): 13 s on 4 vCPUs (AMD EPYC).", "Our DFT code, r²SCAN+rVV10 single point, 7 runs (6 atoms): from 9 s (256 k-points, light settings) to 37 s (256 k-points, spin-polarised, light settings) on 4 vCPUs (Intel Xeon), summing to 2.2 min.", "Our DFT code, r²SCAN+rVV10 single point, 3 runs (12 atoms, 128 k-points, spin-polarised, light settings): 10 to 18 s each on 16 vCPUs (Intel Xeon), summing to 44 s.", "Our DFT code, r²SCAN+rVV10 relaxation (6 atoms, 256 k-points, 4 steps): 20 s on 4 vCPUs (Intel Xeon).", "Our DFT code, r²SCAN+rVV10 relaxation (6 atoms, 605 k-points, 4 steps): 6 s on 16 vCPUs (AMD EPYC).", "Our DFT code, r²SCAN+rVV10 single point with band energies (6 atoms, 324 k-points, bands at 128 k-points): 5 s on 16 vCPUs (AMD EPYC).", "Our DFT code, r²SCAN+rVV10 single point with density of states (6 atoms, 147 k-points, 1,176-point k-mesh for the density of states): 18 s on 4 vCPUs (Intel Xeon).", "Our DFT code, r²SCAN+rVV10+SOC single point with density of states (6 atoms, 147 k-points, 1,176-point k-mesh for the density of states): 12 s on 16 vCPUs (AMD EPYC).", "Together these used 30 vCPU-minutes."]}}